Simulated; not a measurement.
{"formula": "SrRh2Si", "space_group": "Pmmn", "property": "Bader charges", "method": {"name": "r²SCAN, with Bader's analysis of the density", "program": "our DFT code", "known_error": "In our tests on over 100 crystals, our DFT code's and VASP's mean charges of an element differed by 0.01 e in the median, and by about 0.3 e at most, in perchlorates, where our DFT code's match a calculation with all the electrons."}, "notes": ["A Bader charge is not an oxidation state: in a salt it's usually smaller, and in an alloy it also counts how the atoms share the space.", "Our own script averages the atoms' charges, and gives any maximum of the density on a bond between two like atoms of a non-metal or metalloid to those atoms.", "Electrons between the atoms, as in an electride, count as an atom's unless the density has a maximum there."], "caution": "The crystal's structure or ground state is in some doubt; see the notes after the results.", "values": {"mean_charges_e": {"Sr": 1.3, "Rh": -0.96, "Si": 0.62}, "mean_basin_volumes_Å3": {"Sr": 19.3, "Rh": 22.2, "Si": 14.6}}, "structure": {"origin_choice": 2, "cell": {"a": 3.997, "b": 6.076, "c": 6.449}, "sites": [["Sr", "2a", 0.25, 0.25, 0.1141], ["Rh", "4e", 0.25, 0.0288, 0.6438], ["Si", "2b", 0.25, 0.75, 0.374]], "relaxed_in": "r²SCAN", "starting_structure": "a calculated one from the Alexandria database"}, "ground_state": {"method": "r²SCAN", "program": "our DFT code", "energy_above_hull_meV_per_atom": 94, "magnetic_order": "none"}, "notes_on_the_results": {"notes": ["The remaining notes are on the crystal's structure and ground state.", "Another structure of this formula, one built by analogy with a form of CaRh₂Si, in space group P6_3/mmc, lies 84 meV per atom below the crystal."]}, "run_times": {"this_property": ["Our DFT code, r²SCAN single point with Bader charges (8 atoms, 540 k-points): 56 s on 4 vCPUs (Intel Xeon)."]}}